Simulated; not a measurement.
{"formula": "LiCl3", "space_group": "P2_1/m", "property": "electric field gradients and quadrupole couplings", "method": {"name": "r²SCAN+rVV10", "program": "dft", "known_error": "In our tests on 74 crystals, 83 quadrupole couplings of various elements lay typically 10% from the measured ones, and within 25% four times in five, though small ones can be far off."}, "notes": ["The gradients are for atoms at rest. Vzz is the tensor's principal value of largest size. A coupling is the size of eQVzz/h, for the isotope's tabulated quadrupole moment Q (Stone, IAEA, INDC(NDS)-0833, 2021). A site's number counts its element's sites in the structure's order.", "The remaining notes are on the crystal's structure and ground state.", "The gap of a halide in r²SCAN+rVV10 is typically 25 to 35% too narrow, by our tests."], "caution": "Some of these results are doubtful; see the notes after them.", "values": {"sites": {"Li": {"Vzz_1e21_V_per_m2": 0.061, "asymmetry": 0.69, "isotope": "7Li", "quadrupole_coupling_size_MHz": 0.059, "highest_NQR_line_MHz": 0.032}, "Cl1": {"Vzz_1e21_V_per_m2": 55.7, "asymmetry": 0.04, "Vzz_axis": "towards a neighbouring Cl", "isotope": "35Cl", "quadrupole_coupling_size_MHz": 110, "highest_NQR_line_MHz": 55.0}, "Cl2": {"Vzz_1e21_V_per_m2": 2.11, "asymmetry": 0.89, "Vzz_axis": "towards a neighbouring Li", "isotope": "35Cl", "quadrupole_coupling_size_MHz": 4.18, "highest_NQR_line_MHz": 2.35}, "Cl3": {"Vzz_1e21_V_per_m2": 54.3, "asymmetry": 0.0, "Vzz_axis": "towards a neighbouring Cl", "isotope": "35Cl", "quadrupole_coupling_size_MHz": 107, "highest_NQR_line_MHz": 53.6}}}, "structure": {"cell": {"a": 4.804, "b": 3.797, "c": 10.077, "beta": 105.31}, "sites": [["Li", "2e", 0.2166, 0.25, 0.446], ["Cl", "2e", 0.2453, 0.25, 0.9138], ["Cl", "2e", 0.6962, 0.25, 0.4029], ["Cl", "2e", 0.8488, 0.25, 0.7847]], "relaxed_in": "r²SCAN+rVV10", "starting_structure": "a calculated one from the Alexandria database"}, "ground_state": {"method": "r²SCAN+rVV10", "program": "dft", "energy_above_hull_meV_per_atom": 57, "magnetic_order": "none"}, "notes_on_the_results": {"notes": ["By Löwdin's projections, Cl1's p orbital along the axis of Vzz holds 1.06 electrons, and the two across it 1.98 each on average; Cl2's p orbital along the axis of Vzz holds 1.91 electrons, and the two across it 1.93 each on average; Cl3's p orbital along the axis of Vzz holds 1.07 electrons, and the two across it 1.97 each on average. These counts move charge from anions to cations, so they compare only between sites with like neighbours, and to about 0.03 electron. In our tests such counts followed large changes of a gradient, but not always those of about 10%.", "Where the asymmetry is near 1, Vzz's sign and axis say little.", "The remaining notes are on the crystal's structure and ground state.", "The crystal's relaxation moved far from the starting structure."]}, "run_times": {"this_property": ["r²SCAN+rVV10 single point with electric field gradients (8 atoms, 216 k-points): 14 s on 4 vCPUs (Intel Xeon).", "r²SCAN+rVV10 single point (8 atoms, 216 k-points): 18 s on 4 vCPUs (Intel Xeon).", "Together these used 2.1 vCPU-minutes."]}}